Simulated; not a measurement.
{"formula": "Cs3BiV2O8", "space_group": "P-3m1", "property": "band gap", "method": {"name": "HSE06, without phonons or spin–orbit coupling, but for the values that name the coupling", "program": "dft"}, "notes": ["The change that spin–orbit coupling makes to the gap is from HSE06 made self-consistent with it."], "structure": {"cell": {"a": 6.184, "c": 8.299}, "sites": [["Cs", "1a", 0, 0, 0], ["Cs", "2d", "1/3", "2/3", 0.2815], ["Bi", "1b", 0, 0, 0.5], ["V", "2d", "1/3", "2/3", 0.7301], ["O", "2d", "1/3", "2/3", 0.9293], ["O", "6i", 0.1794, 0.8206, 0.6634]], "relaxed_in": "r²SCAN", "starting_structure": "a calculated one from the Alexandria database"}, "values": {"band_gap_eV": 4.73, "gap_type": "indirect", "valence_top_at": "H", "conduction_bottom_at": "L", "least_direct_gap_eV": 4.77, "least_direct_gap_at": "H", "band_gap_with_spin_orbit_eV": 4.1, "gap_type_with_spin_orbit": "direct, or nearly so", "least_direct_gap_with_spin_orbit_eV": 4.1}, "ground_state": {"method": "r²SCAN", "program": "dft", "energy_above_hull_meV_per_atom": 0, "band_gap_eV": 3.84, "band_gap_with_spin_orbit_eV": 3.31, "magnetic_order": "none"}, "notes_on_the_results": {"on_the_method": {"known_error": "In our tests on 35 oxides of early transition metals to which it gave over 4 eV, HSE06's gap was always wider than the measured one, mostly an edge of absorption, by 1.0 eV on average."}}, "run_times": {"this_property": ["HSE06 single point with band energies, 2 runs (14 atoms, 18 k-points): 15 s (bands at 1 k-point) and 17 s (bands at 4 k-points) on 16 vCPUs.", "HSE06+SOC single point with band energies (14 atoms, 18 k-points, bands at 1 k-point): 46 s on 16 vCPUs (AMD EPYC).", "Together these used 21 vCPU-minutes."]}}